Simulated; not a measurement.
{"formula": "Sc2Fe3Al", "space_group": "P6_3/mmc", "property": "magnetic ground state among collinear orders", "method": {"name": "r²SCAN", "program": "dft", "known_error": "On metals of V to Ni other than oxides and halides in our tests, it told rightly whether a magnet has a net moment or is an antiferromagnet in 82 of 96, made strong magnets' net moments 14% too large on average, and gave moments to 13 of 22 that have no magnetic order. Its competing phases and elements may have used any of our builds. Put on one zero, their energies agreed within 0.13 meV per atom in nine of ten, but about one magnetic run in fifty ended in another state."}, "notes": ["The moments are spins alone, and a site's is that within a sphere whose radius is about 0.4 of its atom's shortest bond.", "r²SCAN puts the magnetic metals Cr, Fe and Co too low in energy beside many of their compounds, so one that has been made can seem unstable, most of all where that element is among its competing phases.", "Plain r²SCAN's moments in the antiferromagnetic metals that we tested were about right where the measured ones are large, but 1 to 2 μB too high where those are about 2 μB or less. Plain r²SCAN also gives moments, small or large, to many metals that have no magnetic order."], "caution": "Some of these results are doubtful; see the notes after them.", "values": {"magnetic_order": "antiferromagnetic", "kind_of_order_is_decided_in_this_method": true, "net_moment_μB_per_formula_unit": 0.0, "site_moments_μB": {"Sc": [0.22, -0.22], "Fe": [2.42, -2.42]}, "list_of_orders": [{"order": "spins opposed in none of the Fe–Fe pairs at 2.43 Å, none at 2.64 Å and 1/4 at 4.40 Å", "energy_meV_per_magnetic_atom": -22}, {"order": "the ground state's order (spins opposed in none of the Fe–Fe pairs at 2.43 Å, none at 2.64 Å and half at 4.40 Å)", "energy_meV_per_magnetic_atom": -21}, {"order": "parallel spins on Fe with Sc opposed", "energy_meV_per_magnetic_atom": 0}, {"order": "spins opposed in none of the Fe–Fe pairs at 2.43 Å, 2/3 at 2.64 Å and 2/3 at 4.40 Å", "energy_meV_per_magnetic_atom": 47}]}, "structure": {"cell": {"a": 5.09, "c": 8.172}, "sites": [["Sc", "4f", "1/3", "2/3", 0.0647], ["Fe", "6h", 0.8267, 0.6534, 0.25], ["Al", "2a", 0, 0, 0]], "relaxed_in": "r²SCAN", "starting_structure": "a calculated one from the Alexandria database"}, "ground_state": {"method": "r²SCAN", "program": "dft", "energy_above_hull_meV_per_atom": 10}, "notes_on_the_results": {"notes": ["By their coarse meshes of k-points, the list's energies can be several meV off.", "Spins are parallel out to 2.65 Å, and opposed in all of the Fe–Fe pairs at 4.36 Å and in none at 4.41 Å. The spins form alternating (001) layers, 4.1 Å apart.", "This is the lowest state found from 20 collinear starts. The list's distances and energies, per Fe, are from rougher runs with fewer k-points, on the structure relaxed from parallel spins. With the two compared states relaxed and with the full k-points, this state lies 22 meV per Fe below the state whose large Fe spins are parallel. The order that is lowest in the list has no final run to set against this one, so the pattern of the opposed spins is in doubt. The list leaves out further states, from +86 up."]}}